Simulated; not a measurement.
{"formula": "SrCaSn2As2", "space_group": "P4mm", "property": "relaxed structure and formation energy", "method": {"name": "r²SCAN+rVV10", "program": "dft"}, "notes": ["A learned potential took the relaxation's first steps, and DFT finished it. No distortion of lower symmetry was looked for, except any that an order of spins or orbitals brings, so the crystal may be unstable against one.", "The values with spin–orbit coupling rest on a further run, with no atom moved. All the others leave it out.", "The hull is built from a list of measured and predicted phases of these elements, in the same method. Most of those were relaxed by a learned potential and then loosely by DFT, which in a few left the potential's cell as it was.", "The states at the Fermi level are averaged over about 0.1 eV.", "A label such as Sn1 counts that element's sites, in the structure's order.", "Our list of phases has no other structure of this formula, so none was compared."], "values": {"formation_energy_eV_per_atom": -0.88, "energy_above_hull_meV_per_atom": 13, "cohesive_energy_eV_per_atom": 3.75, "band_gap_eV": 0.0, "states_at_fermi_level_per_eV_per_atom": 0.26, "unenhanced_sommerfeld_coefficient_mJ_per_K2_per_mol_of_atoms": 0.62, "density_g_per_cm3": 5.04, "volume_Å3_per_atom": 28.26, "magnetic_order": "none", "formation_energy_with_spin_orbit_eV_per_atom": -0.879, "band_gap_with_spin_orbit_eV": 0.0, "states_at_fermi_level_with_spin_orbit_per_eV_per_atom": 0.26, "dimensions_of_bonding": 3, "is_polar": true, "nearest_neighbours_Å": {"Sn–As": 2.54, "Ca–As": 3.0, "Sr–As": 3.07}, "neighbours": {"Sr": "5 As (4 at 3.07 and 1 at 3.08 Å) [SrAs₅ square pyramid]", "Ca": "5 As (1 at 3.00 and 4 at 3.07 Å) [CaAs₅ square pyramid]", "Sn1": "1 As at 2.54 Å and 4 Sn at 3.18 Å", "Sn2": "1 As at 2.57 Å and 4 Sn at 3.18 Å", "As1": "1 Sn at 2.54 Å, 4 Ca at 3.07 Å and 1 Sr at 3.08 Å [AsSnCa₄Sr octahedron]", "As2": "1 Sn at 2.57 Å, 1 Ca at 3.00 Å and 4 Sr at 3.07 Å [AsSnCaSr₄ octahedron]"}, "shortest_distances_of_other_pairs_Å": {"Sr–Sn": 3.4, "Ca–Sn": 3.46}, "lowest_mixture_of_other_formulas": [{"formula": "CaSnAs", "space_group": "P4/nmm", "share_of_atoms": 0.5, "formation_energy_eV_per_atom": -0.88, "structure_is_from": "Alexandria"}, {"formula": "SrSnAs", "space_group": "P4/nmm", "share_of_atoms": 0.5, "formation_energy_eV_per_atom": -0.907, "structure_is_by_analogy": true}], "energy_above_that_mixture_meV_per_atom": 13}, "structure": {"cell": {"a": 4.335, "c": 9.024}, "sites": [["Sr", "1a", 0, 0, 0], ["Ca", "1b", 0.5, 0.5, 0.3335], ["Sn", "1a", 0, 0, 0.6234], ["Sn", "1b", 0.5, 0.5, 0.7171], ["As", "1a", 0, 0, 0.3416], ["As", "1b", 0.5, 0.5, 0.0015]], "relaxed_in": "r²SCAN+rVV10", "before_relaxation": {"source": "a calculated one from the Open Quantum Materials Database", "space_group": "P4mm", "cell": {"a": 4.377, "c": 9.104}, "sites": [["Sr", "1a", 0, 0, 0], ["Ca", "1b", 0.5, 0.5, 0.3356], ["Sn", "1a", 0, 0, 0.6227], ["Sn", "1b", 0.5, 0.5, 0.7175], ["As", "1a", 0, 0, 0.34], ["As", "1b", 0.5, 0.5, 0.0036]]}}, "notes_on_the_results": {"notes": ["Through its 5 As, Sr shares edges with 4 Sr and 4 Ca, and corners with 4 Sr (Sr–As–Sr 180°). Through its 5 As, Ca shares edges with 4 Sr and 4 Ca, and corners with 4 Ca (Ca–As–Ca 177°). That count leaves out Sn.", "The formation energy is relative to fcc Sr (ferromagnetic in r²SCAN+rVV10, unlike the real metal; the moments lower that metal by about 8 meV per Sr atom), fcc Ca, grey Sn and grey As.", "No moments survive from a start with parallel spins."], "on_the_method": {"known_error": "On compounds with a large volume per atom in our tests, it missed measured formation enthalpies by 0.06 eV per atom and volumes by 1.7% on average. Its competing phases and elements may have used any of our builds. Put on one zero, their energies agreed within 0.13 meV per atom in nine of ten, but about one magnetic run in fifty ended in another state."}}, "run_times": {"relaxation_and_ground_state": ["The learned potential PET-MAD, first guess at the structure, which DFT may not use (6 atoms): 18 s on 4 vCPUs (AMD EPYC).", "r²SCAN+rVV10 single point, 4 runs (6 atoms): from 8 s (192 k-points, light settings) to 17 s (512 k-points) on 4 vCPUs (AMD EPYC), summing to 50 s.", "r²SCAN+rVV10 relaxation (6 atoms, 216 k-points, 6 steps): 25 s on 4 vCPUs (AMD EPYC).", "r²SCAN+rVV10 single point with band energies (6 atoms, 294 k-points, bands at 144 k-points): 12 s on 16 vCPUs (AMD EPYC).", "r²SCAN+rVV10 single point with density of states (6 atoms, 128 k-points, 1,024-point k-mesh for the density of states): 23 s on 4 vCPUs (AMD EPYC).", "r²SCAN+rVV10+SOC single point with density of states (6 atoms, 128 k-points, 1,024-point k-mesh for the density of states): 22 s on 16 vCPUs (AMD EPYC).", "Together these used 17 vCPU-minutes."]}}